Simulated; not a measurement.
{"fragment": "SiH4", "formula": "SiH4", "covered_by": "CO*, 6 in the cell, or 5.7 a nm²", "face": "δ-Ni₂Si(100)", "about": "Part of a network of reactions for the thermal atomic layer deposition of Ni2Si on itself. The slab was cut from the crystal at rev-vdW-DF2's lattice (a = 5.016, b = 3.715, c = 7.040 Å), and is 6.9 Å thick, with its lowest 44% of atoms held and Ni outermost. In rev-vdW-DF2 it had the lowest surface energy, by only 1 to 3%, of 57 endings of 9 low-index faces that aren't polar, each in its smallest cell, at chemical potentials midway between those of the film's equilibria with its two neighbouring solids. In rev-vdW-DF2's tests of this slab with Cl, CO and an adatom, a finer k-mesh than the energies' moved an energy of adsorption by up to 0.007 eV (0.5%), a wider cell (where the site was the same) by 0.009 eV (0.7%), and more held layers by 0.07 eV (5.0%), where the percentages are of those energies' mean size. The film is taken to be this form of the crystal, though it may grow in another, or be amorphous.", "method": "Plane-wave PAW DFT in our DFT code. rev-vdW-DF2 made the structures and vibrations, from starts that learned potentials proposed, and r²SCAN+rVV10, optB88-vdW and RPBE are single points on those structures. optB88-vdW is close kin to rev-vdW-DF2, so their agreement shows little. RPBE has no dispersion, so it binds large fragments too weakly, to the slab and to each other. A star marks what is adsorbed. Energies are electronic, with no zero-point energy unless they say so. PET-MAD ran with D3 dispersion. The slab is Ni48Si24, with its lowest 32 atoms held, in a cell of 1.05 nm² by 25 Å, with a dipole correction. Its k-mesh is 2×2 shifted for structures and 3×3 for energies, which are extrapolated from a Gaussian smearing of 0.2 eV. Each energy had a search for lower electronic states. rev-vdW-DF2's also tested for a magnet, and the other methods have spin only where it found one. In a bond or a structure the slab's atoms are marked (s) and the layer's (l), and z is from the slab's highest atom under the layer alone. Atoms count as bonded within 1.22 times the sum of their covalent radii plus 0.1 Å, and hollows of different stacking aren't told apart. Wavenumbers are with the slab held still, so by the reduced mass the stretch of a bond to one of its atoms is too low, by up to about half where that atom is much the lighter. The layer is held still too, so the stretch of a heavy atom's bond to one of its light atoms can be several times too low. The layer's copies are spectators, and whatever the equation names is added to them. Every structure has that same count, which stay whole on the slab but are arranged anew, and its energy is taken against the layer alone, as its own search arranged it, which needn't be the lowest way. What is added can squeeze the spectators into the rest of a small cell, which can cost more than on a wide face at this coverage. Only a metal atom that is added, bare or in a complex, may bond to spectators, and not if one of its ligands is their like. Any other bond to one counts as another species, and so as another step. Whether such a layer would form, or last at a process's temperature, isn't tested here.", "the_layer_alone_in_rev-vdW-DF2": {"copies_by_their_bonds": {"C to 1 Ni": 6}}, "known_errors": ["Against 9 binding energies of H, O and small molecules on Ru, Rh and Ir, derived from measurements, the mean absolute error was 0.33 eV (29% of the mean size) in rev-vdW-DF2, 0.49 (43%) in r²SCAN+rVV10, 0.33 (29%) in optB88-vdW and 0.29 (25%) in RPBE. In rev-vdW-DF2, all of them were too strong. RPBE's error is mostly that of NH₃ and two alkanes, which it binds too weakly or not at all. In rev-vdW-DF2, 7 differences between them of over 0.2 eV (0.61 on average) were 25% off, and 100% had the right sign. So rev-vdW-DF2 missed our pass mark (0.2 eV and 25%, with differences under 50% off and 85% right in sign). Trends between faces are barely tested. No measured case had a halogen, a precursor or a large ligand, or was on Mo or a compound.", "That check is of clean faces. Among spectators only two values were checked, water's binding among O on Ru and CO's barrier to burning among O on Rh (with 0.44 of a layer, against the measured 0.5), and the mean absolute error was 0.18 eV (20% of the mean size) in rev-vdW-DF2, 0.33 (37%) in r²SCAN+rVV10, 0.18 (21%) in optB88-vdW and 0.27 (30%) in RPBE. These are too few for a pass.", "A lower arrangement may exist. A fragment that is no step's reactant has seldom had such a start.", "Of 161 random states and tops on covered faces, a search twice as long from another seed found one lower by over 0.1 eV for 29 (18%), by 1.12 eV at most, and only a higher one for 25. It found one for 1 of the 2 that had none.", "In 14 random cases with no spin in the narrower cells, VASP's r²SCAN+rVV10 gave the saddles' heights over their two ends within 0.008 eV of this program's on average (1.0% of their mean size), and 0.04 eV at worst."], "search": "The learned potential PET-MAD relaxed 56 starts, and then 32 changes to the lowest. The starts brought the free molecule down onto the layer or into a hole in it, or took its poses from the clean face, so a lower form may lie behind a barrier. Some were set aside, as it broke up (6 starts). Another learned potential relaxed the lowest again. DFT relaxed 5 of the proposed structures.", "reaction": "SiH4(g) → SiH4*", "its_energy_eV": {"covered": {"rev-vdW-DF2": -1.33, "r²SCAN+rVV10": -1.56, "optB88-vdW": -1.25, "RPBE": -0.61, "range": "0.95 eV, 80% of their mean size (0.31 eV without RPBE)", "signs": "agree"}, "clean": {"rev-vdW-DF2": -1.7, "r²SCAN+rVV10": -2.01, "optB88-vdW": -1.55, "RPBE": -1.1}}, "rise_from_the_clean_face_eV": {"rev-vdW-DF2": 0.37, "r²SCAN+rVV10": 0.45, "optB88-vdW": 0.3, "RPBE": 0.49, "range": "0.19 eV, 47% of their mean size (0.15 eV without RPBE)", "signs": "agree"}, "entrance": "PET-MAD pressed the molecule through the layer onto the slab and lifted it off in several ways, and DFT relaxed only the highest point of the lowest one or two, with the height of its centre held and springs that keep its bonds from stretching far, which can raise it. A point whose layer then moved by over 0.8 Å is passed over, so the easiest way in may be lower. It lay 4.7 Å from the slab, and at -0.13 eV against the free molecule in rev-vdW-DF2. So no clear barrier over the gas was seen, but the potential may hide one further in. The layer moved by up to 0.3 Å in that relaxation, so a point further in may lie higher.", "in_rev-vdW-DF2": {"bonded": "Si to 2 Ni; H to 1 Ni (×2)", "bonded_on_the_clean_face": "Si to 2 Ni; H to 1 Ni (×2)", "bonds_to_the_slab_Å": {"Si1–Ni(s)": [2.27, 2.34], "H2–Ni(s)": [1.56], "H3–Ni(s)": [1.56]}, "own_bonds_Å": {"Si1–H2": 1.75, "Si1–H3": 1.76, "Si1–H4": 1.49, "Si1–H5": 1.49}, "bader_charge_e": 0.05, "bader_charges_e": {"Si1": 2.12, "H2": -0.41, "H3": -0.4, "H4": -0.63, "H5": -0.63}, "work_function_eV": {"the_layer_alone": 5.7, "with_it": 5.55}, "wavenumbers_cm-1": "112 179 291 323 402 569 623 746 919 934 991 1609 1659 2163 2169", "to_the_nearest_spectators_Å": ["H3–C(l) 3.58", "H2–C(l) 3.91", "Si1–C(l) 4.06"], "structure_Å": "Si1 0.00 0.00 1.72; H2 -1.19 -1.26 1.50; H3 1.13 1.20 1.11; H4 0.97 -0.74 2.57; H5 -0.80 0.92 2.57; Ni(s) 0.75 0.79 -0.35; Ni(s) -1.00 -1.05 -0.03; C(l) 3.56 3.76 1.72; C(l) -3.88 -4.10 1.36; C(l) 3.73 -1.58 1.36"}, "doubts": ["Some of these results are doubtful; see the notes after them."], "notes_on_the_results": {"doubts": ["On PET-MAD 6 of 56 starts of SiH4* broke up, so it may split where it reaches the slab, as most of those starts put it in a ready hole in the layer. Its state is only the lowest that stayed whole."]}, "run_times": ["a search for a fragment's layers with the learned potential PET-MAD (112 atoms): 4,357 s on 16 vCPUs (AMD EPYC).", "anneals by molecular dynamics, and relaxations with a learned potential, and not DFT (84 atoms): 110 s on one shared H100.", "relaxations with a learned potential, and not DFT, 2 runs (84 to 89 atoms): 1 to 2 s each on one shared H100.", "rev-vdW-DF2 relaxation of a slab in our DFT code, 10 runs (84 to 89 atoms): 111 to 349 s each on 16 vCPUs (AMD EPYC, Intel Xeon).", "rev-vdW-DF2 single point on a slab in our DFT code, with a search for lower electronic states, 7 runs (84 to 89 atoms): 28 to 431 s each on 16 vCPUs (AMD EPYC, Intel Xeon).", "a search for a fragment's poses with the learned potential PET-MAD (77 atoms): 276 s on 16 vCPUs (AMD EPYC).", "a search for a fragment's poses among spectators with the learned potential PET-MAD (89 atoms): 725 s on 16 vCPUs (Intel Xeon).", "r²SCAN+rVV10 single point on a slab in our DFT code, with a search for lower electronic states, 4 runs (84 to 89 atoms): 180 to 487 s each on 16 vCPUs (AMD EPYC, Intel Xeon).", "optB88-vdW single point on a slab in our DFT code, with a search for lower electronic states, 4 runs (84 to 89 atoms): 74 to 149 s each on 16 vCPUs (Intel Xeon).", "RPBE single point on a slab in our DFT code, with a search for lower electronic states, 4 runs (84 to 89 atoms): 32 to 156 s each on 16 vCPUs (AMD EPYC, Intel Xeon).", "rev-vdW-DF2 force constants of an adsorbate by finite differences in our DFT code (89 atoms): 1,332 s on 16 vCPUs (Intel Xeon).", "rev-vdW-DF2 relaxation with a molecule's height held in our DFT code, with the learned potential PET-MAD choosing the steps, 2 runs (89 atoms): 130 to 139 s each on 16 vCPUs (Intel Xeon)."]}